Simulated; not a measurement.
{"material": "amorphous SiO₂/largely crystalline HfO₂ with an oxide layer of 75% C and 25% Al", "family": "dipole layers between amorphous silica and largely crystalline hafnia", "design": {"dopant": "C", "codopant": "Al", "share": 25}, "added_cations_1e14_per_cm2": {"Al": 1.81, "C": 5.44}, "method": "Learned potentials made this structure. NEP89 quenched the two films, and PET-MAD relaxed them, and then, with every mass set to 25 u, melted the middle of the stack at 5000 K, held it at 3200 K for 4.5 ps, cooled it to 1400 K in 9 ps and then to 100 K, and relaxed it. r²SCAN at 500 eV (PAW, Γ point, dipole correction) then relaxed it for up to 12 steps, towards 0.12 eV/Å. Atoms tagged 0 stayed where the potentials put them, and those tagged 2 moved as one body. The undoped stacks' and crystalline oxides' values were calculated beforehand in the DFT code, with the same PAW files. A threshold shift is the vacuum step of a blank, which is the same stack with a layer of HfO₂, less this stack's. In trials with C alone, no chain of bonds joined the silica to the hafnia in 12 of 16 cells. The shift of such a cell is that of two separate faces with the oxide between them, and not of a bonded gate stack. About half of the carbon was free CO₂.", "check_against_measurements": "This method missed its check: for six elements, differences between mean shifts were 0.32 V off, where 0.25 was allowed and predicting no change gives 0.44. That supports a large change's direction, and not its size. The other quantities are unchecked. Measured with Al alone, in other stacks: +40 mV for each 10¹⁴/cm² (Suarez-Segovia et al., IEEE Electron Device Letters), and +0.12 V for 0.56 nm of its oxide (Zheng et al., IEEE Transactions on Electron Devices, 2022). No measured shift was compared for C.", "limits": "There is no silicon channel, gate metal or fixed charge, and the layer was put at the interface by hand. The potentials have no explicit long-range electrostatics. PET-MAD's energies favour large dipoles more than r²SCAN's do, so it probably exaggerates differences between layers. The slab's free faces can set its gap. The melt's height is fixed by an assumed volume for each oxide, which the added thickness mostly repeats.", "note": "This is one small glass. Its step scatters from glass to glass by 0.6 to 1.2 V, depending on the layer, so only the mean of many is a prediction. A state's shares are as the DFT code divides it among the atoms, and another division would give other shares.", "zero_of_the_shifts": "The blank only adds HfO₂ to HfO₂, which should shift nothing, yet its vacuum step lies 0.26 ± 0.05 V from that of the stack with no layer, for an unknown cause. So the zero of these shifts is unsure by about that much, and those from the blank were mostly more negative than the measured ones.", "threshold_shift_of_all_cells_V": {"mean": -0.354, "standard_error": 0.119, "cells": 121, "mean_from_the_stack_with_no_layer": -0.088}, "r2SCAN": {"vacuum_step_hafnia_less_silica_eV": -0.357, "slab_gap_eV": 4.38, "highest_filled_state_shares": {"Si": 0.0, "O": 0.94, "Hf": 0.04, "C": 0.0, "Al": 0.02}, "lowest_empty_state_shares": {"Si": 0.03, "O": 0.52, "Hf": 0.14, "C": 0.27, "Al": 0.04}, "threshold_shift_V": -1.56, "largest_force_left_eV_per_angstrom": 0.375, "dopants": {"Al": {"effective_coordination_number": 3.47, "oxygen_bond_angstrom": 1.721, "share_of_its_oxygens_on_Si": 0.33, "share_of_its_oxygens_on_Hf": 0.5}, "C": {"effective_coordination_number": 2.0, "oxygen_bond_angstrom": 1.161, "share_of_its_oxygens_on_Si": 0.0, "share_of_its_oxygens_on_Hf": 0.17}}, "Si_O_Si_bridges": 47, "oxygens_on_one_Si": 2, "O_O_bonds": 0}, "structure_from_the_learned_potentials": {"cell_angstrom": [10.5, 10.5, 30.0], "elements": "Si Si O O Si O Si O O O O O Si O O O Si O O O O Si O O Si O O O O O Si O O O O O O Si O O Si O O O Si O O O O O O Si O Si O O O Si O Si Si O Si Si Si Si Si O Si O Si O O O O Hf O Hf O O Hf O O Hf Hf Hf O Hf Hf O Hf O O O O O O O O Hf Hf O O O Hf Hf O Hf O O O O O Hf O O Hf Hf O O O Hf O O O O O Hf O O O Hf Hf O O O O Hf Hf Hf O O O O O O O C O C O C O O C O O O O Al O O O Al O C C", "tags": "11101100101010010100111100111001100011101110011100100000011110100000011022212222111112112111122221212221221222112112221111211121112221221121212111111111111111111111111", "positions_angstrom": [[9.832, 7.519, 11.701], [9.988, 4.66, 11.377], [9.538, 7.62, 10.102], [8.092, 8.083, 7.836], [0.21, 2.883, 9.139], [8.402, 7.665, 12.486], [3.524, 4.917, 7.861], [3.116, 3.634, 6.917], [1.691, 9.793, 10.456], [4.098, 6.416, 5.37], [4.178, 3.247, 11.464], [0.769, 2.7, 5.94], [1.271, 9.945, 12.04], [2.774, 8.664, 6.34], [2.64, 6.227, 7.502], [7.644, 1.427, 9.777], [5.498, 5.743, 6.002], [0.242, 4.304, 9.968], [1.29, 6.825, 5.414], [4.812, 10.078, 5.934], [3.906, 8.481, 10.649], [4.471, 4.628, 10.65], [0.027, 6.066, 11.983], [3.708, 0.636, 10.845], [6.309, 0.128, 6.128], [5.06, 5.32, 7.508], [5.704, 8.08, 12.539], [4.306, 5.977, 11.478], [3.421, 4.614, 9.424], [6.863, 2.955, 7.571], [2.055, 2.389, 6.897], [5.181, 2.05, 9.332], [2.383, 9.878, 13.186], [10.346, 6.828, 7.755], [1.585, 2.335, 8.455], [8.13, 5.674, 8.849], [0.591, 0.854, 12.435], [7.381, 0.761, 11.237], [5.993, 1.361, 11.805], [6.619, 6.899, 5.946], [10.017, 1.845, 11.819], [10.232, 1.798, 10.218], [6.833, 7.023, 10.54], [3.594, 10.123, 8.369], [2.75, 7.057, 6.109], [8.37, 4.84, 11.251], [6.019, 4.553, 10.148], [7.315, 9.646, 11.122], [6.418, 1.572, 5.369], [9.166, 7.465, 5.514], [8.561, 1.263, 12.209], [3.431, 10.082, 6.762], [10.021, 4.987, 6.003], [7.791, 7.989, 6.228], [2.642, 0.963, 6.398], [6.151, 4.342, 5.394], [6.517, 0.387, 7.713], [4.272, 7.52, 11.952], [0.24, 8.707, 12.256], [3.256, 9.842, 9.98], [4.746, 1.841, 10.886], [9.66, 3.036, 7.924], [7.301, 5.5, 10.217], [9.029, 7.041, 8.675], [10.364, 6.546, 6.144], [6.956, 3.012, 5.938], [6.589, 1.735, 8.598], [8.534, 3.008, 5.541], [9.867, 3.431, 6.349], [10.21, 3.375, 12.357], [7.068, 8.148, 11.686], [7.341, 9.453, 5.675], [5.956, 7.38, 24.625], [8.349, 9.129, 22.618], [3.149, 0.38, 24.573], [5.502, 3.909, 19.425], [5.628, 2.13, 22.814], [9.766, 0.376, 23.103], [5.956, 0.38, 24.626], [3.099, 9.131, 22.616], [0.156, 7.304, 19.302], [1.427, 2.135, 18.943], [1.718, 3.882, 20.75], [2.816, 2.13, 20.479], [0.264, 3.885, 19.324], [7.1, 9.129, 24.203], [1.66, 7.474, 20.656], [8.085, 2.133, 20.47], [4.514, 7.38, 23.099], [0.388, 3.877, 16.88], [2.858, 9.104, 20.459], [1.455, 2.436, 15.412], [6.986, 7.378, 20.764], [5.628, 5.629, 22.813], [3.098, 2.131, 22.616], [0.707, 0.377, 24.629], [3.098, 5.633, 22.616], [4.246, 0.263, 20.749], [8.397, 3.881, 24.577], [8.091, 5.622, 20.5], [1.852, 5.627, 24.204], [5.956, 3.881, 24.627], [0.377, 9.128, 22.816], [2.71, 8.735, 15.95], [7.101, 5.629, 24.204], [1.852, 2.128, 24.203], [9.475, 2.152, 19.017], [7.101, 2.129, 24.204], [0.706, 3.878, 24.631], [3.147, 3.88, 24.572], [6.969, 3.872, 20.823], [3.824, 8.343, 18.762], [8.348, 2.131, 22.619], [5.51, 7.28, 19.33], [6.682, 2.23, 18.856], [3.148, 7.38, 24.575], [9.764, 7.378, 23.104], [4.515, 3.881, 23.099], [4.26, 7.376, 20.985], [9.514, 3.906, 20.945], [4.205, 2.327, 19.083], [2.833, 5.641, 20.473], [0.376, 5.628, 22.817], [9.042, 9.588, 15.437], [4.231, 3.929, 21.024], [9.499, 7.325, 20.95], [0.376, 2.128, 22.819], [5.468, 0.567, 19.082], [4.215, 5.541, 19.029], [1.693, 0.336, 20.749], [0.708, 7.378, 24.628], [1.853, 9.126, 24.203], [9.764, 3.877, 23.104], [4.285, 0.133, 17.573], [8.398, 7.38, 24.578], [8.398, 0.378, 24.576], [6.999, 0.422, 20.652], [8.011, 9.167, 20.462], [4.516, 0.381, 23.101], [0.24, 0.44, 19.321], [5.627, 9.131, 22.813], [9.502, 0.395, 20.951], [8.348, 5.632, 22.619], [3.196, 5.522, 15.895], [3.352, 7.431, 13.26], [9.529, 9.112, 19.048], [1.624, 9.444, 18.606], [7.741, 5.002, 14.383], [6.691, 5.603, 18.955], [9.611, 10.286, 16.151], [5.171, 6.595, 16.467], [5.714, 2.162, 15.778], [6.445, 1.29, 15.567], [6.452, 9.114, 18.984], [0.471, 7.243, 15.788], [6.748, 4.654, 13.9], [10.214, 0.483, 16.865], [0.761, 7.194, 14.671], [1.415, 5.634, 18.965], [3.11, 9.373, 17.499], [8.735, 5.336, 14.882], [5.008, 3.058, 15.999], [9.458, 5.637, 18.996], [2.745, 8.64, 14.275], [0.133, 7.3, 16.893], [4.18, 6.053, 16.183], [0.936, 3.149, 16.147]]}, "structure_after_r2SCAN": {"cell_angstrom": [10.5, 10.5, 30.0], "elements": "Si Si O O Si O Si O O O O O Si O O O Si O O O O Si O O Si O O O O O Si O O O O O O Si O O Si O O O Si O O O O O O Si O Si O O O Si O Si Si O Si Si Si Si Si O Si O Si O O O O Hf O Hf O O Hf O O Hf Hf Hf O Hf Hf O Hf O O O O O O O O Hf Hf O O O Hf Hf O Hf O O O O O Hf O O Hf Hf O O O Hf O O O O O Hf O O O Hf Hf O O O O Hf Hf Hf O O O O O O O C O C O C O O C O O O O Al O O O Al O C C", "tags": "11101100101010010100111100111001100011101110011100100000011110100000011022212222111112112111122221212221221222112112221111211121112221221121212111111111111111111111111", "positions_angstrom": [[9.819, 7.523, 11.697], [9.972, 4.649, 11.384], [9.532, 7.621, 10.098], [8.092, 8.083, 7.836], [0.21, 2.882, 9.139], [8.385, 7.676, 12.473], [3.524, 4.917, 7.861], [3.116, 3.634, 6.917], [1.71, 9.794, 10.452], [4.098, 6.416, 5.37], [4.182, 3.219, 11.456], [0.769, 2.7, 5.94], [1.289, 9.935, 12.036], [2.774, 8.664, 6.34], [2.64, 6.227, 7.502], [7.658, 1.43, 9.766], [5.498, 5.743, 6.002], [0.229, 4.3, 9.973], [1.29, 6.825, 5.414], [4.812, 10.078, 5.934], [3.908, 8.434, 10.595], [4.481, 4.592, 10.632], [-0.001, 6.064, 11.984], [3.765, 0.579, 10.861], [6.309, 0.128, 6.128], [5.06, 5.32, 7.508], [5.682, 8.083, 12.51], [4.349, 5.947, 11.442], [3.419, 4.592, 9.417], [6.863, 2.955, 7.571], [2.055, 2.389, 6.897], [5.185, 2.033, 9.339], [2.393, 9.814, 13.175], [10.346, 6.828, 7.755], [1.585, 2.335, 8.455], [8.13, 5.674, 8.849], [0.651, 0.868, 12.428], [7.401, 0.747, 11.22], [6.033, 1.374, 11.805], [6.619, 6.899, 5.946], [10.045, 1.825, 11.815], [10.248, 1.788, 10.212], [6.828, 7.006, 10.534], [3.594, 10.123, 8.369], [2.75, 7.057, 6.109], [8.354, 4.826, 11.253], [6.027, 4.518, 10.124], [7.293, 9.636, 11.082], [6.418, 1.572, 5.369], [9.166, 7.465, 5.514], [8.605, 1.194, 12.186], [3.431, 10.082, 6.762], [10.021, 4.987, 6.003], [7.791, 7.989, 6.228], [2.642, 0.963, 6.398], [6.151, 4.342, 5.394], [6.517, 0.387, 7.713], [4.269, 7.488, 11.911], [0.217, 8.726, 12.226], [3.271, 9.818, 9.974], [4.767, 1.814, 10.897], [9.66, 3.036, 7.924], [7.295, 5.484, 10.209], [9.029, 7.041, 8.675], [10.364, 6.546, 6.144], [6.956, 3.012, 5.938], [6.589, 1.735, 8.598], [8.534, 3.008, 5.541], [9.867, 3.431, 6.349], [10.194, 3.358, 12.352], [7.05, 8.146, 11.669], [7.341, 9.453, 5.675], [6.016, 7.236, 24.517], [8.408, 8.985, 22.51], [3.208, 0.235, 24.465], [5.565, 3.772, 19.273], [5.687, 1.986, 22.706], [9.825, 0.232, 22.996], [6.016, 0.236, 24.518], [3.159, 8.986, 22.508], [0.205, 7.133, 19.209], [1.526, 2.013, 18.838], [1.782, 3.748, 20.659], [2.899, 2.002, 20.386], [0.34, 3.742, 19.242], [7.16, 8.985, 24.095], [1.727, 7.36, 20.506], [8.159, 1.984, 20.365], [4.574, 7.236, 22.991], [0.532, 3.687, 16.771], [2.931, 8.995, 20.368], [2.029, 2.323, 15.624], [7.056, 7.244, 20.663], [5.687, 5.485, 22.705], [3.158, 1.987, 22.508], [0.766, 0.232, 24.521], [3.158, 5.489, 22.509], [4.314, 0.121, 20.642], [8.456, 3.736, 24.47], [8.142, 5.473, 20.395], [1.912, 5.483, 24.096], [6.016, 3.737, 24.519], [0.437, 8.984, 22.708], [2.802, 8.619, 15.904], [7.161, 5.485, 24.096], [1.911, 1.983, 24.096], [9.563, 2.009, 18.916], [7.161, 1.984, 24.096], [0.766, 3.734, 24.524], [3.207, 3.735, 24.464], [7.024, 3.721, 20.682], [3.943, 8.3, 18.685], [8.408, 1.986, 22.511], [5.597, 7.165, 19.228], [6.786, 2.058, 18.743], [3.208, 7.236, 24.467], [9.824, 7.233, 22.996], [4.575, 3.736, 22.992], [4.319, 7.233, 20.874], [9.569, 3.76, 20.84], [4.295, 2.16, 18.993], [2.908, 5.514, 20.365], [0.436, 5.483, 22.709], [9.08, 9.367, 15.467], [4.296, 3.801, 20.891], [9.558, 7.177, 20.839], [0.436, 1.984, 22.711], [5.571, 0.415, 18.983], [4.277, 5.424, 18.909], [1.747, 0.221, 20.689], [0.768, 7.233, 24.52], [1.913, 8.982, 24.095], [9.824, 3.733, 22.997], [4.505, 0.017, 17.382], [8.457, 7.236, 24.47], [8.457, 0.234, 24.468], [7.068, 0.273, 20.562], [8.108, 9.028, 20.352], [4.576, 0.237, 22.993], [0.343, 0.318, 19.228], [5.686, 8.986, 22.705], [9.562, 0.238, 20.836], [8.408, 5.487, 22.511], [3.431, 5.576, 15.929], [3.319, 7.362, 13.182], [9.654, 8.964, 18.923], [1.782, 9.459, 18.474], [7.695, 5.525, 14.504], [6.764, 5.48, 18.848], [9.671, 10.126, 16.105], [5.285, 6.789, 16.628], [6.299, 2.745, 16.238], [6.959, 1.966, 15.707], [6.591, 8.974, 18.866], [0.595, 7.222, 15.695], [6.629, 5.341, 14.086], [10.295, 0.398, 16.72], [0.883, 7.286, 14.57], [1.486, 5.482, 18.858], [3.257, 9.328, 17.406], [8.761, 5.687, 14.935], [5.627, 3.582, 16.712], [9.517, 5.478, 18.886], [2.724, 8.539, 14.238], [0.241, 7.145, 16.79], [4.344, 6.178, 16.296], [1.297, 2.988, 16.215]]}, "run_times": ["melt and quench of 2 cells with the learned potential PET-MAD, 64 runs (167 atoms): 2,160 to 5,905 s each on 4 vCPUs (AMD EPYC, Intel Xeon).", "r²SCAN relaxation, 125 runs (167 atoms): 148 to 845 s each on 16 vCPUs (AMD EPYC, Intel Xeon).", "HSE06 single point, 4 runs (167 atoms): 375 to 515 s each on 16 vCPUs (AMD EPYC)."]}